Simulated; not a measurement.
{"formula": "K2NaAlP2", "space_group": "Ibam", "property": "surface energy and band edges", "of": {"face": "(0 1 0)", "termination": "K, with P at 1.22 Å beneath it as cut"}, "method": {"name": "r²SCAN+rVV10 on a slab, with HSE06 for the band edges that are marked so", "program": "dft", "known_error": "In our tests on ten faces, ionisation energies were on average 0.4 eV off in HSE06 and 0.8 in r²SCAN, and up to 1.1 and 1.7 too low (MgO), and seven faces' affinities 0.3 and 0.4 eV off on average, and up to 0.9 and 1.2; the surface energy is untested."}, "notes": ["The band edges are the crystal's own, and leave out the face's states in the gap.", "The cut breaks 9.8 K–P (3.36 Å) bonds per nm², for the two new faces together.", "The slab is bare and stoichiometric. A learned potential (PET-OMat) chose its cut and starting positions, from which r²SCAN+rVV10 relaxed it, with its middle held. A reconstruction may have been missed.", "The remaining notes are on the crystal's structure and ground state.", "The gap in r²SCAN+rVV10 is typically 20 to 30% too narrow, by our tests."], "caution": "Some of these results are doubtful; see the notes after them.", "structure": {"cell": {"a": 6.558, "b": 14.485, "c": 6.253}, "sites": [["K", "8j", 0.2361, 0.1764, 0], ["Na", "4a", 0, 0, 0.25], ["Al", "4b", 0.5, 0, 0.25], ["P", "8j", 0.1989, 0.4079, 0]], "relaxed_in": "r²SCAN+rVV10", "starting_structure": "a calculated one from the Materials Project", "slab": {"atoms": 36, "thickness_A": 21.7, "surface_cell": {"a": 6.25, "b": 6.56, "gamma": 90.0}}}, "values": {"surface_energy_J_per_m2": 0.27, "ionisation_energy_eV": 2.0, "electron_affinity_eV": -0.13, "ionisation_energy_hse06_eV": 2.2, "electron_affinity_hse06_eV": -0.26, "gap_at_face_eV": 1.19, "empty_surface_states_below_conduction_bottom_eV": 0.94, "tensile_surface_stress_averaged_over_directions_N_per_m": 0.4, "outer_atoms_move_out_from_slab_middle_A": {"K": 0.01}}, "ground_state": {"method": "r²SCAN+rVV10", "program": "dft", "energy_above_hull_meV_per_atom": 0, "magnetic_order": "none"}, "notes_on_the_results": {"notes": ["The lowest of the face's empty states lies only 0.81 eV under the vacuum level, and so may reach well outside the face."]}, "run_times": {"this_property": ["The learned potential PET-OMat, first guess at the structure, which DFT may not use (12 atoms): 9 s on 4 vCPUs (AMD EPYC).", "The learned potential PET-OMat, screening and relaxations of candidate slabs, 3 runs (at most 128 atoms): from 44 s (1 face) to 5.3 min (13 faces) on 16 vCPUs (AMD EPYC), summing to 6.9 min.", "r²SCAN+rVV10 relaxation in a fixed cell, 6 runs (cell with vacuum): from 12 s (24 atoms, 9 k-points, 4 steps) to 29 s (36 atoms, 4 k-points, 5 steps) on 16 vCPUs, summing to 2.1 min.", "r²SCAN+rVV10 single point, 6 runs: from 13 s (12 atoms, 54 k-points) to 71 s (24 atoms, 16 k-points, cell with vacuum) on 4 vCPUs (Intel Xeon), summing to 3.1 min.", "r²SCAN+rVV10 single point, 6 runs (cell with vacuum): from 9 s (36 atoms, 16 k-points) to 31 s (36 atoms, 12 k-points) on 16 vCPUs, summing to 1.8 min.", "r²SCAN+rVV10 single point with band energies, 3 runs (cell with vacuum): from 27 s (36 atoms, 16 k-points, bands at 16 k-points) to 46 s (36 atoms, 12 k-points, bands at 20 k-points) on 16 vCPUs, summing to 1.7 min.", "r²SCAN+rVV10 single point with band energies (12 atoms, 32 k-points, bands at 1 k-point): 11 s on 4 vCPUs (Intel Xeon).", "HSE06 single point with band energies (12 atoms, 32 k-points, bands at 4 k-points): 31 s on 16 vCPUs (Intel Xeon).", "HSE06 single point, 3 runs (4 k-points, cell with vacuum): from 21 s (36 atoms) to 29 s (24 atoms) on 16 vCPUs, summing to 75 s.", "Together these used 4.0 vCPU-hours.", "These runs were for 3 cuts of its faces together."]}}